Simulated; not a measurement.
{"formula": "CuZn2GaTe4", "space_group": "I-42m", "property": "piezoelectric response", "method": {"name": "r²SCAN+rVV10, from the Berry phases and stresses of strained cells, the Born charges and the vibrations at Γ, at 0 K, with the response to a field in r²SCAN", "program": "dft", "known_error": "In our tests of r²SCAN on three crystals like wurtzite, d₃₃ was 2 to 20% from the measured one, and a soft crystal's coefficients, or those whose electrons' and atoms' parts largely cancel, can be much further off."}, "notes": ["The coefficients are the independent ones of one domain, in Voigt's notation, with x along a and y in the plane of a and b. e is for a held strain, and d for a free crystal.", "The values leave out spin–orbit coupling.", "The remaining notes are on the crystal's structure and ground state.", "r²SCAN+rVV10 puts Cu's and Ag's filled d levels too high, so such a compound's gap is typically 0.6 to 1.1 eV too narrow, and can close.", "With spin–orbit coupling a gap in r²SCAN+rVV10 is usually too narrow, so it needn't be nearer the real one than the gap without."], "caution": "Some of these results are doubtful; see the notes after them.", "structure": {"cell": {"a": 6.043, "c": 12.049}, "sites": [["Cu", "2a", 0, 0, 0], ["Zn", "4d", 0, 0.5, 0.25], ["Ga", "2b", 0, 0, 0.5], ["Te", "8i", 0.245, 0.245, 0.1228]], "relaxed_in": "r²SCAN+rVV10", "starting_structure": "a calculated one from the Materials Project"}, "values": {"largest_longitudinal_e_C_per_m2": 0.08, "largest_longitudinal_d_pC_per_N": 1.1, "largest_shear_d_pC_per_N": 1.9, "size_of_hydrostatic_d_pC_per_N": 0.0, "largest_longitudinal_g_mV_m_per_N": 10.8, "largest_thickness_coupling_k2_percent": 0.1, "largest_shear_thickness_coupling_k2_percent": 0.1, "largest_clamped_film_e31f_C_per_m2": 0.07, "largest_harvesting_figure_GPa": 0.0, "e_C_per_m2": {"e14": -0.07, "e36": -0.07}, "d_pC_per_N": {"d14": -1.9, "d36": -1.8}, "elastic_constants_GPa": {"C11": 77.7, "C12": 43.7, "C13": 43.7, "C33": 77.7, "C44": 35.8, "C66": 36.1}}, "ground_state": {"method": "r²SCAN+rVV10", "program": "dft", "energy_above_hull_meV_per_atom": 5, "magnetic_order": "none"}, "notes_on_the_results": {"notes": ["The longitudinal e is largest in size along (x, y, z) = (0.58, 0.58, 0.58), at −0.08 C/m². Of that, −0.71 comes from the electrons with the atoms held, and +0.63 from the atoms' shifts.", "A plate's most nearly longitudinal thickness vibration has a coupling k² of up to 0.1%, with the plate's normal along (x, y, z) = (0.58, 0.58, 0.58). Along it, the static permittivity with the cell held is 11.5, and the stiffness against stretching is 103 GPa. A shear thickness vibration's k² is up to 0.1%, with the normal along the lattice's [110].", "In a film that its substrate holds in the plane, the transverse coefficient e₃₁,f, which is the charge on its faces for a stretch in the plane, is up to 0.07 C/m² in size, with the film's normal along a. The harvesting figure e₃₁,f²/ε is under 0.1 GPa.", "In size, the largest longitudinal d is 1.1 pC/N, along (x, y, z) = (0.58, 0.58, 0.58). The largest voltage coefficient g of a plate with electrodes on its faces, which is d over the free crystal's permittivity, both along its normal, is 10.8 mV m/N, along (x, y, z) = (0.58, 0.58, 0.58). The largest shear coefficient of any cut is 1.9 pC/N in size, with the field along a, and the shear in the plane normal to the field. The crystal isn't polar, so an equal pressure on all sides gives no polarisation.", "No total e here reaches 0.1 C/m², and two programs' values can differ by 0.02 C/m², so e and the figures that follow from it are rough."]}, "run_times": {"this_property": ["r²SCAN+rVV10 finite-difference Γ-point phonons with their ground state (8 atoms, 5×5×5 k-mesh): 2.3 min on 16 vCPUs (AMD EPYC).", "r²SCAN DFPT permittivity and Born charges with their ground state (8 atoms, 5×5×5 k-mesh, 10×10×10 k-mesh for the field's response in a reduced basis): 2.4 min on 16 vCPUs (AMD EPYC).", "r²SCAN+rVV10 single point with Berry-phase polarisation, 5 runs (8 atoms, 6×6×6 k-mesh): 65 s to 2.4 min each on 4 vCPUs, summing to 8.5 min.", "Together these used 1.8 vCPU-hours."]}}